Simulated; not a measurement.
{"formula": "C24H36N2O6S2", "space_group": "P-1", "property": "band gap", "method": {"name": "HSE06, without phonons or spin–orbit coupling, but for the values that name the coupling", "program": "dft", "known_error": ""}, "notes": ["Coordinates of k are in the reciprocal axes of the conventional cell."], "structure": {"cell": {"a": 5.613, "b": 7.469, "c": 15.014, "alpha": 77.89, "beta": 81.48, "gamma": 86.08}, "sites": [["C", "2i", 0.0119, 0.0459, 0.3512], ["C", "2i", 0.0473, 0.8087, 0.9074], ["C", "2i", 0.08, 0.0868, 0.2473], ["C", "2i", 0.1326, 0.8486, 0.805], ["C", "2i", 0.2322, 0.985, 0.3997], ["C", "2i", 0.2426, 0.4686, 0.3559], ["C", "2i", 0.2806, 0.4111, 0.5207], ["C", "2i", 0.3136, 0.3611, 0.6866], ["C", "2i", 0.329, 0.54, 0.2666], ["C", "2i", 0.3713, 0.4802, 0.4291], ["C", "2i", 0.403, 0.4296, 0.5926], ["C", "2i", 0.4444, 0.3765, 0.7544], ["H", "2i", 0.0611, 0.3128, 0.0717], ["H", "2i", 0.0613, 0.0752, 0.073], ["H", "2i", 0.0791, 0.8329, 0.6268], ["H", "2i", 0.1228, 0.0598, 0.6294], ["H", "2i", 0.071, 0.4032, 0.3727], ["H", "2i", 0.1104, 0.3429, 0.5361], ["H", "2i", 0.1652, 0.9639, 0.2252], ["H", "2i", 0.1411, 0.2967, 0.7044], ["H", "2i", 0.1859, 0.7564, 0.0307], ["H", "2i", 0.2183, 0.1905, 0.2284], ["H", "2i", 0.2221, 0.7258, 0.7842], ["H", "2i", 0.1878, 0.9478, 0.4743], ["H", "2i", 0.2664, 0.955, 0.7888], ["H", "2i", 0.2267, 0.5345, 0.2115], ["H", "2i", 0.3225, 0.8661, 0.3758], ["H", "2i", 0.3514, 0.661, 0.9504], ["H", "2i", 0.3628, 0.0933, 0.384], ["H", "2i", 0.3588, 0.8898, 0.9456], ["O", "2i", 0.08, 0.2622, 0.8753], ["O", "2i", 0.3877, 0.4292, 0.9212], ["O", "2i", 0.4772, 0.1192, 0.8986], ["N", "2i", 0.2524, 0.7768, 0.962], ["S", "2i", 0.3367, 0.2899, 0.8718]], "relaxed_in": "r²SCAN+rVV10", "starting_structure": "a measured one from the Crystallography Open Database"}, "values": {"band_gap_eV": 2.94, "gap_type": "indirect, but nearly direct", "valence_top_at": "zone-boundary point k = (0.5, 0, 0.5)", "conduction_bottom_at": "zone-boundary point k = (0.5, 0.5, 0)", "least_direct_gap_eV": 2.95, "least_direct_gap_at": "zone-boundary point k = (0.5, 0.5, 0)", "band_gap_with_spin_orbit_eV": 2.94}, "ground_state": {"method": "r²SCAN+rVV10", "program": "dft", "energy_above_hull_meV_per_atom": 113, "band_gap_eV": 2.36, "magnetic_order": "none"}, "notes_on_the_results": {"notes": ["Spin–orbit coupling doesn't change the gap in r²SCAN on this structure, and so is taken not to change HSE06's.", "The remaining notes are on the crystal's structure and ground state.", "Its volume ends 5% smaller than in the measured structure from which it began. The calculation leaves out thermal and zero-point expansion."]}, "run_times": {"this_property": ["HSE06 single point with band energies (70 atoms, 18 k-points, bands at 7 k-points): 64 s on 32 vCPUs (Intel Xeon).", "r²SCAN single point, 2 runs (70 atoms): 8 s (18 k-points) and 17 s (72 k-points) on 16 vCPUs (AMD EPYC).", "r²SCAN single point with band energies, 2 runs (70 atoms, 18 k-points): 24 s (bands at 110 k-points) and 26 s (bands at 59 k-points) on 16 vCPUs (AMD EPYC).", "r²SCAN+SOC single point with band energies (70 atoms, 18 k-points, with a search for the band edges over many further k-points): 23 s on 16 vCPUs (AMD EPYC).", "Together these used 60 vCPU-minutes.", "Of these, the runs added for a study of the band edges with spin–orbit coupling (methods run: r²SCAN, r²SCAN+SOC) used 26 vCPU-minutes.", "A calculation may also rest on runs that weren't added for it."]}}